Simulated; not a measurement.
{"formula": "MnIr3Al4", "space_group": "Pmmm", "property": "relaxed structure and formation energy", "method": {"name": "r²SCAN", "program": "our DFT code", "known_error": "On magnetic metals in our tests, it missed measured formation enthalpies by 0.08 eV per atom and volumes by 2% on average. Its competing phases and elements may have used one too. Put on one zero, their energies agreed within 0.13 meV per atom in nine of ten, but about one magnetic run in fifty ended in another state."}, "notes": ["A learned potential took the relaxation's first steps, and DFT finished it. No distortion of lower symmetry was looked for, except any that an order of spins or orbitals brings, so the crystal may be unstable against one.", "The values with spin–orbit coupling rest on a further run, with no atom moved and the spins started along c. All the others leave it out. In our tests on six compounds, our DFT code and VASP differed by 0.01 eV per atom on average in the coupling's effect on the formation energy.", "The hull is built from a list of measured and predicted phases of these elements, in the same method. Most of those were relaxed by a learned potential and then loosely by DFT, which in a few left the potential's cell as it was.", "In our tests the cohesive energies of 22 transition metals missed by 0.4 eV per atom on average, and a compound carries its elements' errors in proportion.", "The states at the Fermi level are averaged over about 0.1 eV.", "A label such as Ir1 counts that element's sites, in the structure's order.", "The formation energy is relative to antiferromagnetic δ-Mn (lower in r²SCAN than its usual form), fcc Ir and fcc Al.", "Our list of phases has no other structure of this formula, so none was compared.", "r²SCAN can give a metal moments that are too large, or that the real one lacks, and can choose the wrong order."], "values": {"formation_energy_eV_per_atom": -0.835, "energy_above_hull_meV_per_atom": 59, "cohesive_energy_eV_per_atom": 5.71, "band_gap_eV": 0.0, "states_at_fermi_level_per_eV_per_atom": 0.32, "unenhanced_sommerfeld_coefficient_mJ_per_K2_per_mol_of_atoms": 0.76, "density_g_per_cm3": 11.4, "volume_Å3_per_atom": 13.46, "magnetic_order": "ferromagnetic", "kind_of_order_is_decided_in_this_method": true, "net_moment_μB_per_formula_unit": 2.83, "formation_energy_with_spin_orbit_eV_per_atom": -0.816, "band_gap_with_spin_orbit_eV": 0.0, "states_at_fermi_level_with_spin_orbit_per_eV_per_atom": 0.32, "dimensions_of_bonding": 3, "is_polar": false, "nearest_neighbours_Å": {"Ir–Al": 2.59, "Mn–Al": 2.59}, "neighbours": {"Mn": "8 Al (4 at 2.59 and 4 at 2.61 Å), 2 Mn at 2.99 Å and 4 Ir at 2.99 Å", "Ir1": "8 Al at 2.59 Å and 6 Ir (2 at 2.99 and 4 at 3.01 Å)", "Ir2": "8 Al (6 at 2.59 and 2 at 2.61 Å), 4 Ir (2 at 2.99 and 2 at 3.01 Å) and 2 Mn at 2.99 Å", "Al1": "4 Ir at 2.59 Å, 4 Mn at 2.59 Å and 6 Al (2 at 2.99 and 4 at 3.01 Å)", "Al2": "8 Ir (4 at 2.59 and 4 at 2.61 Å) and 6 Al (2 at 2.99 and 4 at 3.00 Å)", "Al3": "6 Ir at 2.59 Å, 2 Mn at 2.61 Å and 6 Al (2 at 2.99, 2 at 3.00 and 2 at 3.01 Å)"}, "lowest_mixture_of_other_formulas": [{"formula": "MnIr2Al4", "space_group": "R-3m", "share_of_atoms": 0.5, "formation_energy_eV_per_atom": -0.848, "structure_is_from": "Alexandria"}, {"formula": "IrAl", "space_group": "Pm-3m", "share_of_atoms": 0.429, "formation_energy_eV_per_atom": -1.037, "structure_is_from": "the Materials Project"}, {"formula": "Mn3Ir", "space_group": "Pm-3m", "share_of_atoms": 0.071, "formation_energy_eV_per_atom": -0.363, "structure_is_by_analogy": true}], "energy_above_that_mixture_meV_per_atom": 59}, "structure": {"cell": {"a": 2.989, "b": 4.235, "c": 8.507}, "sites": [["Mn", "1a", 0, 0, 0], ["Ir", "1c", 0, 0, 0.5], ["Ir", "2r", 0, 0.5, 0.2488], ["Al", "1f", 0.5, 0.5, 0], ["Al", "1h", 0.5, 0.5, 0.5], ["Al", "2s", 0.5, 0, 0.2508]], "relaxed_in": "r²SCAN", "before_relaxation": {"source": "a calculated one from the Alexandria database", "space_group": "Pmmm", "cell": {"a": 2.971, "b": 4.254, "c": 8.513}, "sites": [["Mn", "1a", 0, 0, 0], ["Ir", "1c", 0, 0, 0.5], ["Ir", "2r", 0, 0.5, 0.2494], ["Al", "1f", 0.5, 0.5, 0], ["Al", "1h", 0.5, 0.5, 0.5], ["Al", "2s", 0.5, 0, 0.2432]]}}, "notes_on_the_results": {"notes": ["The relaxed crystal is itself among the listed phases, one from Alexandria."]}, "run_times": {"relaxation_and_ground_state": ["The learned potential PET-OMat, first guess at the structure, which DFT may not use (8 atoms): 9 s on 4 vCPUs (AMD EPYC).", "Our DFT code, r²SCAN single point, 17 runs (8 atoms): from 9 s (80 k-points, spin-polarised) to 20 s (480 k-points, spin-polarised, light settings) on 4 vCPUs (AMD EPYC), summing to 4.3 min.", "Our DFT code, r²SCAN single point, 18 runs (spin-polarised): from 10 s (16 atoms, 224 k-points, light settings) to 71 s (32 atoms, 216 k-points) on 16 vCPUs (AMD EPYC), summing to 7.4 min.", "Our DFT code, r²SCAN relaxation, 12 runs (spin-polarised): from 10 s (8 atoms, 378 k-points, 5 steps) to 68 s (32 atoms, 240 k-points, 5 steps) on 16 vCPUs (AMD EPYC), summing to 5.9 min.", "Our DFT code, r²SCAN single point, 6 runs (16 atoms, spin-polarised, light settings): from 10 s (240 k-points) to 3.5 min (210 k-points) on 16 vCPUs (AMD EPYC), summing to 4.7 min.", "Our DFT code, r²SCAN single point with band energies (8 atoms, 840 k-points, bands at 353 k-points, spin-polarised): 17 s on 16 vCPUs (AMD EPYC).", "Our DFT code, r²SCAN single point with density of states (8 atoms, 216 k-points, 1,728-point k-mesh for the density of states, spin-polarised): 12 s on 16 vCPUs (AMD EPYC).", "Our DFT code, r²SCAN+SOC single point with density of states (8 atoms, 216 k-points, 1,728-point k-mesh for the density of states): 3.5 min on 16 vCPUs (AMD EPYC).", "Together these used 6.1 vCPU-hours."]}}